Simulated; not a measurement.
{"title": "First ligand exchange, on hydroxylated α-Al₂O₃(0001), with 15.3 bridging OH per nm²: BEt₃ binds at O–H and loses Et as C₂H₆", "sort": "first ligand exchange", "process": "Steps of this sort occur in a precursor's half-cycle of atomic layer deposition. These molecules and this surface are one of many combinations that were calculated for comparison, and need not be a working process.", "equation": "O–H* + BEt₃ → O–BEt₂* + C₂H₆", "notation": "A star marks what is bound to the surface. Et is ethyl.", "surface": "hydroxylated α-Al₂O₃(0001), with 15.3 bridging OH per nm²", "molecules": ["BEt₃, triethylborane", "C₂H₆, ethane"], "series": [{"series": "on several surfaces: BEt₃ binds at X–H and loses Et as C₂H₆", "what_changes": "the surface", "here": "hydroxylated α-Al₂O₃(0001), with 15.3 bridging OH per nm²"}, {"series": "on hydroxylated α-Al₂O₃(0001), with 15.3 bridging OH per nm²: MEt₃ binds at O–H and loses Et as C₂H₆", "what_changes": "the central atom M", "here": "B"}, {"series": "on hydroxylated α-Al₂O₃(0001), with 15.3 bridging OH per nm²: BL₃ binds at O–H and loses L as HL", "what_changes": "the ligand L", "here": "Et"}], "method": {"slab": "The slab was cut from the bulk crystal, with 4 Al–O₃–Al layers, of which the lowest is held. Each outer Al was replaced by three H. Its back is bare and relaxed. The cell has r²SCAN+rVV10's own lattice constants. For this record DFT relaxed all but the 35 held atoms of the slab's 154 (Al₄₉H₂₁O₈₄), in a periodic cell of 12.58 by 12.58 Å at 120° (1.37 nm²) that is 25 Å high. Any DFT that went into making the slab beforehand, as for its lattice constants, was done in our DFT code, another plane-wave PAW code.", "dft": "Plane-wave PAW DFT in VASP 6.6.1, with a cutoff of 500 eV, the Γ point alone, Gaussian smearing of 0.01 eV and a dipole correction. Each gas is one molecule in a box, at the same cutoff. The PAW datasets are VASP's Al, B_GW, C_GW_new, H_GW and O_GW_new, whose projectors are applied in real space on slabs. Structures were converged on r²SCAN+rVV10's own forces, to 0.03 eV/Å unless a doubt says otherwise, by our optimiser, in which a learned potential only chooses the next point. Each energy is then a single point from a fresh start, with its total moment held at a whole number. Where a closed shell on a slab had orbitals that polarise easily, or a narrow gap, a start with opposed moments was tried too, and a triplet if that won, if the gap was narrow or, in r²SCAN+rVV10, if one atom had filled and empty levels close together. A molecule with a small gap was tried at other total moments. Other methods began from r²SCAN+rVV10's moments, and on a slab kept an open shell's total. The lowest state is given, and that search can miss a lower one. The values in HSE06-D3(BJ), rev-vdW-DF2 and RPBE are such single points on r²SCAN+rVV10's structures, and not those methods' own minima or saddles. RPBE has no dispersion term, so can put a state that dispersion binds, as it does a large adsorbed molecule, far too high. Short launches in RPBE start each run, seed its spins, and print the charges of r²SCAN+rVV10's orbitals, which they then hold still. Their energies and forces, of which VASP can warn, aren't used.", "search": "Paths were searched with the potential PET-MAD (PET-MAD-S 1.6, learned from r²SCAN without spin), with D3(BJ) added. From 18 choices of reacting atoms it relaxed 270 poses with the bonds half made, tried to climb from 37 of them to saddles, and drove the bonds from 20 other starts, and found 38 paths, repeats included. The choices were of these sorts: at an OH bonded to two Al, with that group's own hydrogen; at an OH bonded to two Al, with the proton of a neighbour, an OH bonded to two Al. A second learned potential made 181 further searches for saddles and relaxed 200 poses of the adsorbed gas. 6 of the lowest paths were then tried in DFT. The record gives one that runs downhill from the gas if there is one, and otherwise the lowest, preferring those without side reactions. Each saddle has a negative curvature in DFT, and was followed down on both sides. A lower path, or another reaction altogether, may exist. Any barrier between the gas and the path's start wasn't searched for in DFT.", "zero_point_terms": "They are harmonic, from the vibrations of 14 atoms at and around the reacting bonds, with all the others held. Each is for r²SCAN+rVV10's own states, and needn't suit a method whose value is between others. None is given for a value whose free molecule isn't wholly among those atoms. DFT's are from central differences of 0.03 Å, which soften the turning of an X–H, so that a free H₂'s or HF's reads up to about 200i cm⁻¹. "}, "known_errors": ["This sort of step missed our check against measurements. Against 4 measured apparent activation energies, of silanes with silica's OH and of water with Al–CH₃, with zero-point terms added, r²SCAN+rVV10 was off by 0.27 eV on average (31% of their mean size), and too low in 2. On the same structures the error was 0.26 eV (30%) in HSE06-D3(BJ), 0.28 eV (33%) in rev-vdW-DF2, 0.48 eV (56%) in RPBE. Of 5 differences over 0.3 eV between those cases, r²SCAN+rVV10 had the right sign in 3, and was off by 0.45 eV (55%) on average. One reference was measured in supercritical CO₂, and one is our slope through two measured rates. No barrier of a metal precursor, or on a nitride, was checked. As a rough test of energies, one molecule's ligand exchanges in r²SCAN+rVV10 released this share of a whole cycle's measured heat, which includes the film's condensation: 72% for Al₂O₃. These checks, and any counts of repeated searches, are from calculations in our DFT code, another code. On our DFT code's structures for 81 cases, VASP's barriers and energies differed from that code's by a mean 0.016 eV in r²SCAN+rVV10 (1.4% of their mean size), by 0.009 eV or less in HSE06-D3(BJ) and RPBE (under 1%), and by 0.031 eV in rev-vdW-DF2 (3%). In the 38 quickest of 64 cases that were repeated whole, r²SCAN+rVV10's values differed by a median 0.013 eV (1%). But three of those searches ended with another path or site, and had values up to fourfold, or 1.5 eV, apart.", "In 97 random steps of this kind, searched with one potential, a second search with twice the tries found a path more than 0.1 eV lower, or one with no barrier, in 16, where barriers averaged 0.9 eV. Three slower ones hadn't ended, and neither search can find a mechanism that wasn't among its routes.", "In our DFT code, a finer k-mesh moved barriers and reaction energies by under 0.01 eV on average (under 1%), and by 0.17 eV at most.", "Energies are electronic ones, extrapolated to no smearing, with no zero-point, thermal or entropy terms and no spin–orbit coupling. They hold for this slab and coverage, and the slab's size wasn't varied for this case."], "doubts": ["Some of these results are doubtful; see the notes after them."], "reacting_bonds": {"site_and_mechanism": "at an OH bonded to two Al, with the proton of a neighbour, an OH bonded to two Al", "bonds_to_form": ["H151–C164", "B155–O114"], "bonds_to_break": ["O128–H151", "B155–C164"]}, "outcome": "One saddle was found on the path.", "values": [{"quantity": "barrier", "definition": "The energy of the saddle less that of the adsorbed complex. The path itself starts 1.40 eV above the latter, and no barrier between those two was calculated.", "eV": {"r²SCAN+rVV10": 1.64, "HSE06-D3(BJ)": 1.63, "rev-vdW-DF2": 1.53, "RPBE": 2.18}, "agreement": "The slab's 3 methods with dispersion span 0.11 eV, or 7% of r²SCAN+rVV10's value.", "zero_point_term_to_add_eV": {"r²SCAN+rVV10": -0.12}}, {"quantity": "saddle's energy from the gas", "definition": "The energy of the saddle less that of the reactants apart. It's negative where the saddle lies below the gas's level.", "eV": {"r²SCAN+rVV10": 0.84, "HSE06-D3(BJ)": 0.79, "rev-vdW-DF2": 0.83, "RPBE": 2.6}, "agreement": "The slab's 3 methods with dispersion agree on the sign, and span 0.05 eV, or 6% of r²SCAN+rVV10's value. RPBE, without dispersion, has the same sign as r²SCAN+rVV10."}, {"quantity": "reverse barrier", "definition": "The energy of the saddle less that of the path's end.", "eV": {"r²SCAN+rVV10": 2.38, "HSE06-D3(BJ)": 2.4, "rev-vdW-DF2": 2.29, "RPBE": 2.82}, "agreement": "The slab's 3 methods with dispersion span 0.11 eV, or 5% of r²SCAN+rVV10's value.", "zero_point_term_to_add_eV": {"r²SCAN+rVV10": -0.13}}, {"quantity": "largest rise", "definition": "Each method's own largest rise from one state to a later one, between the reactants and the products, among the states that it calculated. In r²SCAN+rVV10 it's from the adsorbed complex to the saddle.", "eV": {"r²SCAN+rVV10": 1.64, "HSE06-D3(BJ)": 1.63, "rev-vdW-DF2": 1.53, "RPBE": 2.6}, "agreement": "The slab's 3 methods with dispersion span 0.11 eV, or 7% of r²SCAN+rVV10's value.", "zero_point_term_to_add_eV": {"r²SCAN+rVV10": -0.12}}, {"quantity": "adsorption energy", "definition": "The energy of the adsorbed complex less that of the reactants apart. It's negative where the gas binds, before it reacts. Only places near the reacting sites were searched.", "eV": {"r²SCAN+rVV10": -0.8, "HSE06-D3(BJ)": -0.84, "rev-vdW-DF2": -0.7, "RPBE": 0.42}, "agreement": "The slab's 3 methods with dispersion agree on the sign, and span 0.14 eV, or 18% of r²SCAN+rVV10's value. RPBE, without dispersion, has the opposite sign to r²SCAN+rVV10."}, {"quantity": "reaction energy", "definition": "The energy of the products apart less that of the reactants apart. It's negative where the step releases energy. The surface after was relaxed from this path's end, and may not be in its lowest form.", "eV": {"r²SCAN+rVV10": -1.25, "HSE06-D3(BJ)": -1.3, "rev-vdW-DF2": -1.2, "RPBE": -0.42}, "agreement": "The slab's 3 methods with dispersion agree on the sign, and span 0.10 eV, or 8% of r²SCAN+rVV10's value. RPBE, without dispersion, has the same sign as r²SCAN+rVV10."}, {"quantity": "reaction energy to the lowest product found", "definition": "The same equation's energy, to the lowest product of a separate search over sites and conformers, which a learned potential proposed and DFT relaxed. No path to that product was calculated. This case's series take this value. Its route or site, before it relaxed: at an OH bonded to two Al, with that group's own hydrogen. In it O114 is bonded to B155, Al110 and Al100; B155 is bonded to O114, C171 and C164.", "eV": {"r²SCAN+rVV10": -1.31, "HSE06-D3(BJ)": -1.36, "rev-vdW-DF2": -1.26, "RPBE": -0.52}, "agreement": "The slab's 3 methods with dispersion agree on the sign, and span 0.10 eV, or 8% of r²SCAN+rVV10's value. RPBE, without dispersion, has the same sign as r²SCAN+rVV10."}, {"quantity": "reaction energy before anything leaves", "definition": "The energy of the path's end less that of the reactants apart.", "eV": {"r²SCAN+rVV10": -1.55, "HSE06-D3(BJ)": -1.61, "rev-vdW-DF2": -1.46, "RPBE": -0.22}, "agreement": "The slab's 3 methods with dispersion agree on the sign, and span 0.15 eV, or 10% of r²SCAN+rVV10's value. RPBE, without dispersion, has the same sign as r²SCAN+rVV10."}, {"quantity": "desorption energy of what leaves", "definition": "The energy of the products apart less that of the path's end. It includes the surface's relaxation afterwards, and no barrier to it was searched for.", "eV": {"r²SCAN+rVV10": 0.29, "HSE06-D3(BJ)": 0.31, "rev-vdW-DF2": 0.26, "RPBE": -0.2}, "agreement": "The slab's 3 methods with dispersion agree on the sign, and span 0.05 eV, or 17% of r²SCAN+rVV10's value. RPBE, without dispersion, has the opposite sign to r²SCAN+rVV10."}], "rate_constants": {"about": "log₁₀ of rates in s⁻¹ over one saddle at one site, by harmonic transition-state theory. Each takes its method's energies, and r²SCAN+rVV10's quantum vibrations of the atoms that the zero-point terms cover, with those under 50 cm⁻¹ raised to that. The spread is that of the methods with dispersion. It isn't the whole error, since tunnelling, other paths, anharmonic motion and the other atoms' entropy are left out. None is given where a barrier is too low for the theory, or from a molecule that the method binds by under 3kT. They haven't been checked against measurements, and aren't rates of growth or etching.", "tables": [{"of": "From the adsorbed complex over the saddle. The molecule can desorb instead, so this doesn't rank gases by how readily they react.", "rates": [{"celsius": 100, "log10_per_second": {"r²SCAN+rVV10": -7.9, "HSE06-D3(BJ)": -7.7, "rev-vdW-DF2": -6.4, "RPBE": null}, "spread_in_decades": 1.5}, {"celsius": 200, "log10_per_second": {"r²SCAN+rVV10": -3.6, "HSE06-D3(BJ)": -3.4, "rev-vdW-DF2": -2.4, "RPBE": null}, "spread_in_decades": 1.2}, {"celsius": 300, "log10_per_second": {"r²SCAN+rVV10": -0.7, "HSE06-D3(BJ)": -0.6, "rev-vdW-DF2": 0.2, "RPBE": null}, "spread_in_decades": 0.9}, {"celsius": 400, "log10_per_second": {"r²SCAN+rVV10": 1.2, "HSE06-D3(BJ)": 1.3, "rev-vdW-DF2": 2.1, "RPBE": null}, "spread_in_decades": 0.9}]}, {"of": "Backwards from the path's end over the saddle. The molecule can desorb instead, so this doesn't rank gases by how readily they react.", "rates": [{"celsius": 100, "log10_per_second": {"r²SCAN+rVV10": -18.1, "HSE06-D3(BJ)": -18.3, "rev-vdW-DF2": -16.8, "RPBE": null}, "spread_in_decades": 1.5}, {"celsius": 200, "log10_per_second": {"r²SCAN+rVV10": -11.6, "HSE06-D3(BJ)": -11.8, "rev-vdW-DF2": -10.7, "RPBE": null}, "spread_in_decades": 1.1}, {"celsius": 300, "log10_per_second": {"r²SCAN+rVV10": -7.5, "HSE06-D3(BJ)": -7.6, "rev-vdW-DF2": -6.7, "RPBE": null}, "spread_in_decades": 0.9}, {"celsius": 400, "log10_per_second": {"r²SCAN+rVV10": -4.5, "HSE06-D3(BJ)": -4.6, "rev-vdW-DF2": -3.8, "RPBE": null}, "spread_in_decades": 0.8}]}]}, "notes": ["HSE06-D3(BJ)'s exact exchange is on VASP's coarser grid (PRECFOCK = Fast). "], "states": {"about": "All of these are r²SCAN+rVV10's, unless a key names another method. An atom's number is its place in the cell, and a bonded neighbour is any atom within about 1.3 times the sum of the covalent radii, which at a saddle can be a mere contact. Energies count from the surface before the step, with any arriving gas far away. An imaginary wavenumber is from DFT's curvature along a direction that the optimiser's model gave, so its size is roughly a lower limit. Stiff vibrations are the harmonic ones above 1300 cm⁻¹, of the atoms around the reacting bonds alone. A slab's gap and edges are those of the whole thin slab at its k-points, surface states and underside included, so they aren't the material's own. Where a molecule has no bound empty level, its LUMO is a state of its box. The dipole is the whole cell's, and is positive where its positive end is on top. Bader's charges are from VASP's smooth valence density, in basins that critic2 found, and in tests lay up to 0.23 e from those of our DFT code (about 6% of Si's, and 10% of H's). ", "in_order": [{"state": "the surface before the step", "is": "a minimum", "lengths_Å": {"O128–H151": 0.97}, "stiff_vibrations_per_cm": [3583, 3807], "bonded_neighbours_Å": {"O114": "H135 0.96, Al110 1.83, Al100 1.94", "O128": "H151 0.97, Al109 1.82, Al100 1.92", "H151": "O128 0.97"}, "bader_charges_e": {"O114": -1.45, "O128": -1.53, "H151": 0.68}, "gap_eV": {"r²SCAN+rVV10": 4.97, "HSE06-D3(BJ)": 5.65}, "band_edges_from_the_vacuum_eV": {"r²SCAN+rVV10": {"highest_filled": -5.57, "lowest_empty": -0.6}, "HSE06-D3(BJ)": {"highest_filled": -6.32, "lowest_empty": -0.67}}, "dipole_e_Å": 0.85}, {"state": "the arriving gas", "is": "a molecule of BC₆H₁₅", "lengths_Å": {"B155–C164": 1.57}, "stiff_vibrations_per_cm": [1315, 1408, 2961, 3002], "bonded_neighbours_Å": {"B155": "C164 1.57, C171 1.57, C157 1.57", "C164": "H168 1.10, H169 1.10, C163 1.53, B155 1.57"}, "bader_charges_e": {"B155": 1.97, "C164": -0.62}, "homo_lumo_gap_eV": {"r²SCAN+rVV10": 5.99, "HSE06-D3(BJ)": 6.82}}, {"state": "the adsorbed complex", "is": "a minimum off the path, the lowest that was found with the gas whole, which may lie at another site", "energy_eV": -0.8, "lengths_Å": {"B155–C164": 1.57, "C170–H142": 2.38, "H162–H141": 1.98}, "stiff_vibrations_per_cm": [1314, 1418, 2956, 2986, 3570, 3779], "bonded_neighbours_Å": {"H141": "O121 0.96", "H142": "O122 0.96", "B155": "C171 1.57, C164 1.57, C157 1.57", "H162": "C157 1.10", "C164": "H169 1.10, H168 1.10, C163 1.53, B155 1.57", "C170": "H174 1.09, H173 1.10, H172 1.10, C171 1.53"}, "bader_charges_e": {"H141": 0.64, "H142": 0.64, "B155": 1.99, "H162": -0.04, "C164": -0.59, "C170": 0.01, "sum over the atoms from the gas": 0.0}, "gap_eV": {"r²SCAN+rVV10": 4.88, "HSE06-D3(BJ)": 5.69}, "dipole_e_Å": 0.85}, {"state": "the path's start", "is": "a minimum", "energy_eV": 0.6, "lengths_Å": {"H151–C164": 2.18, "B155–O114": 1.62, "O128–H151": 0.98, "B155–C164": 1.7}, "other_bonds_since_the_reactants": "O128–H135 formed, and O114–H135 parted"}, {"state": "the saddle", "is": "a saddle", "energy_eV": 0.84, "lengths_Å": {"H151–C164": 1.49, "B155–O114": 1.52, "O128–H151": 1.16, "B155–C164": 1.95}, "angles_deg": {"O128–H151–C164": 165, "B155–C164–H151": 70, "C164–B155–O114": 119}, "imaginary_wavenumber_per_cm": 706, "stiff_vibrations_per_cm": [1346, 1522, 1612, 2937, 3095, 3327], "bonded_neighbours_Å": {"O114": "B155 1.52, Al110 1.82, Al100 1.97", "O128": "H135 0.99, H151 1.16, Al109 1.87, Al100 2.03", "H151": "O128 1.16", "B155": "O114 1.52, C157 1.64, C171 1.65, C164 1.95", "C164": "H169 1.09, H168 1.11, C163 1.53, B155 1.95"}, "bader_charges_e": {"O114": -1.63, "O128": -1.46, "H151": 0.55, "B155": 1.97, "C164": -0.46}, "gap_eV": {"r²SCAN+rVV10": 4.47, "HSE06-D3(BJ)": 5.11}, "dipole_e_Å": 0.36, "other_bonds_since_the_reactants": "O128–H135 formed, and O114–H135 parted"}, {"state": "the path's end", "is": "a minimum", "energy_eV": -1.55, "lengths_Å": {"H151–C164": 1.1, "B155–O114": 1.37, "O128–H151": 2.86, "B155–C164": 4.7}, "stiff_vibrations_per_cm": [1301, 1398, 1494, 1506, 2992, 3056, 3080, 3601], "bonded_neighbours_Å": {"O114": "B155 1.37, Al110 1.85, Al100 2.09", "O128": "H135 0.97, Al109 1.81, Al100 1.90", "H151": "C164 1.10", "B155": "O114 1.37, C171 1.60, C157 1.60", "C164": "H169 1.09, H151 1.10, H168 1.10, C163 1.52"}, "bader_charges_e": {"O114": -1.62, "O128": -1.52, "H151": 0.0, "B155": 2.1, "C164": 0.05}, "gap_eV": {"r²SCAN+rVV10": 4.95, "HSE06-D3(BJ)": 5.59}, "dipole_e_Å": 0.65, "other_bonds_since_the_reactants": "O128–H135 formed, and O114–H135 parted"}, {"state": "the surface after the step", "is": "a minimum", "lengths_Å": {"B155–O114": 1.36}, "stiff_vibrations_per_cm": [1305, 3602], "bonded_neighbours_Å": {"O114": "B155 1.36, Al110 1.85, Al100 2.08", "O128": "H135 0.97, Al109 1.81, Al100 1.90", "B155": "O114 1.36, C171 1.60, C157 1.60"}, "bader_charges_e": {"O114": -1.62, "O128": -1.52, "B155": 2.1}, "gap_eV": {"r²SCAN+rVV10": 4.93, "HSE06-D3(BJ)": 5.57}, "band_edges_from_the_vacuum_eV": {"r²SCAN+rVV10": {"highest_filled": -5.71, "lowest_empty": -0.78}, "HSE06-D3(BJ)": {"highest_filled": -6.4, "lowest_empty": -0.84}}, "dipole_e_Å": 0.65, "other_bonds_since_the_reactants": "O128–H135 formed, and O114–H135 parted"}, {"state": "the leaving gas", "is": "a molecule of C₂H₆", "lengths_Å": {"H151–C164": 1.09}, "stiff_vibrations_per_cm": [1401, 1494, 1497, 3023, 3090, 3093], "bonded_neighbours_Å": {"H151": "C164 1.09", "C164": "H169 1.09, H151 1.09, H168 1.09, C163 1.52"}, "bader_charges_e": {"H151": -0.07, "C164": 0.14}, "homo_lumo_gap_eV": {"r²SCAN+rVV10": 8.32, "HSE06-D3(BJ)": 8.75}}]}, "structures": {"about": "Positions in Å of the reacting groups and the atoms that hold them, with the vacuum along +z. The slab is periodic in its plane, so two bonded atoms may be printed a cell apart. The minima and saddles are r²SCAN+rVV10's.", "the path's start": "Al100 1.72 5.24 11.37; Al109 3.62 3.08 11.68; Al110 2.64 7.74 11.82; O114 1.67 6.57 12.81; O128 3.35 4.68 12.68; H135 4.00 5.44 12.62; H151 2.88 4.77 13.54; B155 1.69 6.52 14.44; C156 0.19 7.45 16.53; C157 0.50 7.50 15.02; H158 -0.54 8.21 16.82; H159 -0.22 6.49 16.83; H160 1.08 7.62 17.14; H161 -0.45 7.32 14.51; H162 0.82 8.54 14.80; C163 0.05 4.36 15.34; C164 1.46 5.01 15.17; H165 -0.16 4.17 16.40; H166 -0.02 3.39 14.84; H167 -0.75 5.00 14.96; H168 2.16 4.18 14.93; H169 1.79 5.28 16.18; C170 4.31 6.23 15.41; C171 3.08 7.11 15.13; H172 4.82 5.86 14.51; H173 5.07 6.76 15.99; H174 4.03 5.35 16.00; H175 3.37 8.06 14.66; H176 2.75 7.44 16.12", "the saddle": "Al100 1.76 5.22 11.41; Al109 3.60 3.08 11.69; Al110 2.66 7.75 11.80; O114 1.71 6.59 12.83; O128 3.27 4.66 12.64; H135 4.02 5.30 12.58; H151 2.81 4.85 13.68; B155 1.83 6.47 14.35; C156 0.24 6.52 16.58; C157 0.36 6.59 15.05; H158 -0.78 6.74 16.91; H159 0.49 5.53 16.97; H160 0.90 7.23 17.08; H161 -0.38 5.89 14.63; H162 -0.03 7.57 14.74; C163 1.44 3.59 15.33; C164 2.40 4.77 15.11; H165 1.67 3.07 16.27; H166 1.49 2.85 14.53; H167 0.40 3.92 15.41; H168 3.43 4.38 15.12; H169 2.39 5.36 16.03; C170 4.28 7.05 15.55; C171 2.89 7.51 15.06; H172 4.83 6.42 14.84; H173 4.93 7.90 15.79; H174 4.21 6.46 16.46; H175 3.00 8.39 14.42; H176 2.39 7.92 15.95", "the path's end": "Al100 1.80 5.17 11.40; Al109 3.58 3.12 11.71; Al110 2.69 7.79 11.75; O114 1.63 6.70 12.81; O128 3.17 4.64 12.61; H135 3.91 5.27 12.63; H151 2.69 3.27 15.08; B155 1.63 6.75 14.17; C156 0.65 5.72 16.48; C157 0.40 6.17 15.04; H158 -0.29 5.52 17.00; H159 1.24 4.80 16.51; H160 1.19 6.47 17.06; H161 -0.25 5.46 14.53; H162 -0.24 7.08 15.07; C163 1.16 1.88 15.78; C164 2.58 2.43 15.77; H165 1.06 1.03 16.46; H166 0.83 1.57 14.79; H167 0.45 2.64 16.12; H168 3.30 1.66 15.47; H169 2.89 2.78 16.76; C170 3.80 6.49 15.59; C171 2.74 7.48 15.05; H172 4.31 5.95 14.78; H173 4.56 7.00 16.18; H174 3.35 5.73 16.23; H175 3.22 8.30 14.52; H176 2.26 7.95 15.92"}, "notes_on_the_results": {"doubts": ["The path's start lies 1.40 eV above the adsorbed complex. No path up to it was converged, so a higher saddle may lie there. Or a much easier way may start from that complex.", "By the path's start, O114–H135 parted too. The equation doesn't show that, and the energies include it."]}, "run_times": ["search for the step's paths with the learned potential PET-MAD and D3(BJ) (176 atoms): 4,779 s on 16 vCPUs (AMD EPYC).", "first guesses at the step's saddles with the learned potential PET-MAD and D3(BJ) (176 atoms): 666 s on 16 vCPUs (AMD EPYC).", "searches for saddles and their ends with a learned potential, and not DFT, 3 runs (176 atoms): 40 to 248 s each on one shared H100.", "turning groups about their bonds, with no energies: 6 s on 4 vCPUs (AMD EPYC).", "relaxations with a learned potential, and not DFT, 2 runs (168 to 176 atoms): 30 to 53 s each on one shared H100.", "checks of the proposed structures with the learned potential PET-MAD and D3(BJ), 2 runs (176 atoms): 46 to 495 s each on 8 vCPUs (Intel Xeon).", "r²SCAN+rVV10 relaxation in VASP, with the learned potential PET-MAD choosing the steps, 10 runs (154 to 176 atoms): 325 to 1,148 s each on 32 vCPUs (AMD EPYC, Intel Xeon).", "r²SCAN+rVV10 single point in VASP, after a rough start in RPBE, 13 runs (154 to 176 atoms): 270 to 673 s each on 32 vCPUs (AMD EPYC, Intel Xeon).", "r²SCAN+rVV10 relaxation of a molecule in VASP, with the learned potential PET-MAD choosing the steps, 3 runs (8 to 22 atoms): 101 to 3,601 s each on 8 vCPUs (AMD EPYC).", "r²SCAN+rVV10 single point of a molecule in VASP, after a rough start in RPBE, 3 runs (8 to 22 atoms): 158 to 248 s each on 8 vCPUs (AMD EPYC).", "r²SCAN+rVV10 search for saddles and their ends in VASP, with the learned potential PET-MAD choosing the steps (176 atoms): 11,061 s on 32 vCPUs (AMD EPYC).", "search for the lowest product with the learned potential PET-MAD and D3(BJ) (176 atoms): 555 s on 16 vCPUs (AMD EPYC).", "rev-vdW-DF2 single point in VASP, after a rough start in RPBE, 6 runs (154 to 176 atoms): 304 to 360 s each on 16 vCPUs (AMD EPYC, Intel Xeon).", "RPBE single point in VASP, after a rough start in RPBE, 6 runs (154 to 176 atoms): 199 to 380 s each on 16 vCPUs (AMD EPYC, Intel Xeon).", "HSE06-D3(BJ) single point in VASP, after a rough start in RPBE, 6 runs (154 to 176 atoms): 880 to 1,649 s each on 32 vCPUs (AMD EPYC, Intel Xeon).", "rev-vdW-DF2 single point of a molecule in VASP, after a rough start in RPBE, 2 runs (8 to 22 atoms): 68 to 153 s each on 8 vCPUs (Intel Xeon).", "RPBE single point of a molecule in VASP, after a rough start in RPBE, 2 runs (8 to 22 atoms): 25 to 60 s each on 8 vCPUs (AMD EPYC).", "HSE06-D3(BJ) single point of a molecule in VASP, after a rough start in RPBE, 2 runs (8 to 22 atoms): 40 to 93 s each on 8 vCPUs (AMD EPYC).", "r²SCAN+rVV10 force constants by finite differences in VASP, 5 runs (154 to 176 atoms): 4,406 to 10,879 s each on 32 vCPUs (AMD EPYC, Intel Xeon).", "r²SCAN+rVV10 force constants by finite differences in VASP, 2 runs (8 to 22 atoms): 1,011 to 3,541 s each on 8 vCPUs (AMD EPYC)."]}